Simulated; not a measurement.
{"property": "core-level binding energies and their shifts (XPS)", "surface": "AlN(10-10), with one NH₂ on each top Al and one H on each top N", "species": "What this step leaves on the surface.", "step": "First ligand exchange, on AlN(10-10), with one NH₂ on each top Al and one H on each top N: AlBr₃ monomer binds at N–H and loses Br as HBr", "equation": "N–H* + AlBr₃ → N–AlBr₂* + HBr", "notation": "A star marks what is bound to the surface. AlBr₃ arrives as a monomer. Such compounds can form dimers or chains, and the energies leave out what it takes to part those.", "molecules": ["AlBr₃, aluminium tribromide", "HBr, hydrogen bromide"], "structure_from": "r²SCAN+rVV10 in our DFT code relaxed it, after a search with a learned potential. In that functional the step's energy is -1.55 eV, where a negative one is downhill. That doesn't show that the step occurs, and the product may have lower forms.", "series": ["Core levels after a step on several surfaces: AlBr₃ monomer binds at X–H and loses Br as HBr, changing the surface", "Core levels after a step on AlN(10-10), with one NH₂ on each top Al and one H on each top N: AlL₃ binds at N–H and loses L as HL, changing the ligand L"], "slab": "The slab was cut from the bulk crystal, with 4 bilayers and the same ending on its back. That and the lowest 2 bilayers are held. The best arrangements from annealing with the learned potential PET-MAD-S were at most 0.01 eV lower in DFT. Here its cell has 49 Al, 60 N, 35 H and 2 Br in all, on 0.93 nm², which makes 1.08 of the added species per nm².", "definition": "A binding energy is the energy that takes one electron out of that atom's core shell, with the other electrons relaxed and the nuclei held, as in the main line of an X-ray photoelectron spectrum (XPS). It counts from the clean face's vacuum level, with the substrate's own lines held where they are on the clean face, as spectra are aligned in practice. A measured spectrum counts from the sample's Fermi level, and so lies several eV lower, so it's the distances between the lines here, the substrate's included, that compare with one. A shift is this line less the other, so that a positive one is a higher binding energy. Its initial-state part is the change in the depth of the shell's Kohn–Sham level without a hole, and its final-state part is the rest, which is negative where the hole is better screened. Satellites, multiplets and vibrations are left out.", "method": "Plane-wave PAW DFT in VASP 6.6.1, in r²SCAN, HSE06 and PBEsol, all on that one structure, with a cutoff of 450 eV, real-space projectors, Gaussian smearing of 0.05 eV, the Γ point, and the Coulomb kernel cut off across the vacuum. The PAW files are Al_GW, N_GW, H and Br_GW. Each energy is the difference of two self-consistent total energies, with and without the hole (ΔSCF). The hole is spherical and has no spin, and the rest of the core is frozen. The runs have no spin. The electron leaves the slab. Our own classical correction turns the thin slab, with a hole in every cell, into a thick solid with one hole. It treats the hole as a charge in a layered dielectric (after Komsa and Pasquarello, Phys. Rev. Lett. 110, 095505, 2013), whose permittivity is the slab's own answer to a field in r²SCAN. With a hole the bands' fillings are held, with few or no empty bands, so VASP's warnings of too few bands and of their order are expected. The energy is minimised until a step gains under 3 meV, or for at most 16 steps (twice, if those still gain over 30), in PBEsol from the ground state's orbitals, and then in each other functional from the last one's. That aims at the state which grows out of the ground state, though where the hole pulls an empty level down, electrons can drift into it. Charges are Bader's, from critic2, and count the hole's own. They're only a rough guide to a shift, since a hole makes its atom's basin swell, and the border between two atoms of one element moves easily. So a species' gain of Bader electrons overstates what the hole draws from the slab, most of all where its atom is bonded to the surface. A bond here is a distance within about 0.4 Å of the sum of two covalent radii. For H that is 0.3 Å, so a line's fragment may be named without an H that bridges to the surface.", "scale": "The calculation gives only differences, so each functional is made to match one measured line of each element, which no shift depends on: Al 2p3/2 at 72.7 eV from the Fermi level in aluminium (as given by Preobrajenski et al., 2021), with HSE06 made to match r²SCAN on AlCl3 gas instead; Br 3d5/2 at 77.36 eV in HBr gas (as given by Beach, 1985); N 1s at 405.52 eV in NH3 gas (as given by Jana and Herbert, 2023). ", "known_errors": "Our lab check was on OH, water and small molecules on oxides, half of them on TiO₂. r²SCAN missed 14 measured shifts between two lines of one element in one sample by 0.30 eV on average, or 11% of their mean size (HSE06 by 0.31 eV and PBEsol by 0.29 eV), and by 1.1 at most, and had the right sign in 14 of the 14 of 0.2 eV or more. It missed 4 distances between lines of unlike elements by 0.34 eV on average, or 0.16% (HSE06 by 0.26 eV and PBEsol by 0.53 eV), and by 0.5 at most. That met our own marks. It had no case like this one, with such a species on this sort of substrate, so these values' errors may be larger. The scale of Al is set in a metallic crystal, and carries over to other materials less well. On such scales r²SCAN's binding energies of gases were off from measurements by -0.1 to +0.1 eV for Sn, -1.2 to -0.3 eV for Ti, -1.1 to -0.3 eV for Cr, +0.3 to +0.4 eV for Fe and +0.2 to +0.9 eV for Co (at most 0.3%), and no other element was tested. A distance between such a line and another element's has that error too, and shifts between like compounds should be surer. On the molecules by which we chose the PAW files, r²SCAN's shifts differed on average from those of all-electron PySCF, whose whole core relaxes, by 0.15 eV for Al (6%; 6 molecules; 0.09 eV in the final-state part alone), 0.08 eV for Br (3%; 4 molecules; 0.01 eV in the final-state part alone) and 0.04 eV for N (1%; 8 molecules; 0.02 eV in the final-state part alone). In tests on a few insulators and semiconductors, a line moved by 0.03 eV on average and 0.16 at most with the holes twice as far apart, at the same coverage (21 holes, in PBEsol); by 0.03 eV on average and 0.10 at most with a thicker slab (9 holes, in PBEsol); by 0.01 eV on average and 0.08 at most with a finer k-mesh (15 holes, in PBEsol); by 0.03 eV on average and 0.13 at most with a cutoff of 600 eV and exact projectors (9 holes, in r²SCAN). Between our thin slabs of one compound, the distance of the substrate's own lines from each other varies by up to about 0.4 eV (0.7 in SrTiO₃). No shift of a surface species from a free molecule was checked against measurements, and such a one also has the error of the face's vacuum level. The lines are for this coverage, and include the field of the species in the other cells. In three PBEsol tests outside metals, a quarter of the coverage moved a line by 0.14 to 0.37 eV, or 14 to 27% of the species' change to the vacuum level. A line also depends on its structure: bonds 0.02 Å shorter moved one molecule's Hf 4f by 0.22 eV.", "substrate": {"about": "Its own lines are of a hole on one atom near the clean slab's middle, which is only 6 Å under its outermost atoms, moved by their initial-state shifts to the mean of that element's atoms there.", "binding_energy_eV": {"Al 2p3/2": {"r²SCAN": 77.44, "HSE06": 77.36, "PBEsol": 77.21}, "N 1s": {"r²SCAN": 400.87, "HSE06": 400.94, "PBEsol": 400.94}}, "electronic_permittivity_in_the_slab's_middle_in_r²SCAN": 4.1, "change_of_the_vacuum_level_from_the_clean_face's_in_r²SCAN_eV": 1.21}, "lines": [{"line": "Al 2p3/2", "atom": "Al1", "which_is": "Al in AlBr2, bonded to 2 Br, and to 3 N of the surface", "atoms_like_it_with_itself": 1, "bond_lengths_ang": {"Br": [2.39, 2.4], "surface N": [1.94, 2.04, 2.13]}, "height_over_the_clean_face's_outermost_heavy_atom_ang": 0.2, "binding_energy_eV": {"r²SCAN": 78.66, "HSE06": 78.61, "PBEsol": 78.38}, "shifts": [{"from": "the substrate's own line", "eV": {"r²SCAN": 1.22, "HSE06": 1.25, "PBEsol": 1.17}, "initial-state_part_in_r²SCAN_eV": 1.13, "final-state_part_in_r²SCAN_eV": 0.09}, {"from": "free AlBr3's Al bonded to 3 Br", "eV": {"r²SCAN": -3.62, "HSE06": -3.67, "PBEsol": -3.67}, "initial-state_part_in_r²SCAN_eV": -2.42, "final-state_part_in_r²SCAN_eV": -1.2}], "in_r²SCAN": {"bader_charge_without_and_with_the_hole_e": [2.38, 2.42], "species'_gain_of_bader_electrons_with_the_hole": 0.49, "correction_for_the_hole's_images_already_included_eV": 3.95}}, {"line": "Br 3d5/2", "atom": "Br2", "which_is": "Br in AlBr2, bonded to Al", "atoms_like_it_with_itself": 2, "bond_lengths_ang": {"Al": [2.4]}, "hydrogen_bonds": ["accepted from N, 2.74 Å from the H", "accepted from N, 2.54 Å from the H", "accepted from N, 2.39 Å from the H"], "height_over_the_clean_face's_outermost_heavy_atom_ang": 1.6, "binding_energy_eV": {"r²SCAN": 73.24, "HSE06": 73.23, "PBEsol": 73.27}, "shifts": [{"from": "free AlBr3's Br bonded to Al", "eV": {"r²SCAN": -3.19, "HSE06": -3.21, "PBEsol": -3.17}, "initial-state_part_in_r²SCAN_eV": -1.98, "final-state_part_in_r²SCAN_eV": -1.21}], "in_r²SCAN": {"bader_charge_without_and_with_the_hole_e": [-0.77, 0.02], "species'_gain_of_bader_electrons_with_the_hole": 0.18, "correction_for_the_hole's_images_already_included_eV": 4.11}}, {"line": "N 1s", "atom": "N3", "which_is": "surface N bonded to 2 H and Al, and to Al of the species", "atoms_like_it_with_itself": 2, "bond_lengths_ang": {"H": [1.02, 1.02], "Al": [1.9], "species Al": [2.04]}, "hydrogen_bonds": ["donated to N, 2.23 Å from the H", "donated to N, 2.23 Å from the H"], "height_over_the_clean_face's_outermost_heavy_atom_ang": 0.0, "binding_energy_eV": {"r²SCAN": 402.36, "HSE06": 402.39, "PBEsol": 402.32}, "shifts": [{"from": "the substrate's own line", "eV": {"r²SCAN": 1.5, "HSE06": 1.45, "PBEsol": 1.38}, "initial-state_part_in_r²SCAN_eV": 0.6, "final-state_part_in_r²SCAN_eV": 0.9}], "in_r²SCAN": {"bader_charge_without_and_with_the_hole_e": [-1.73, -1.5], "range_of_the_like_atoms'_initial-state_shifts_from_this_one_eV": [0.0, 0.1], "correction_for_the_hole's_images_already_included_eV": 3.9}}, {"line": "N 1s", "atom": "N4", "which_is": "surface N bonded to 3 Al, and to Al of the species", "atoms_like_it_with_itself": 1, "bond_lengths_ang": {"Al": [1.86, 1.86, 1.88], "species Al": [1.94]}, "height_over_the_clean_face's_outermost_heavy_atom_ang": -1.8, "binding_energy_eV": {"r²SCAN": 400.76, "HSE06": 400.83, "PBEsol": 400.85}, "shifts": [{"from": "the substrate's own line", "eV": {"r²SCAN": -0.11, "HSE06": -0.11, "PBEsol": -0.09}, "initial-state_part_in_r²SCAN_eV": -0.22, "final-state_part_in_r²SCAN_eV": 0.11}], "in_r²SCAN": {"bader_charge_without_and_with_the_hole_e": [-2.39, -1.76], "correction_for_the_hole's_images_already_included_eV": 3.72}}], "agreement_of_the_functionals": {"shifts_whose_sign_they_agree_on": 4, "shifts_whose_sign_they_disagree_on": 0, "other_shifts_within_0.1_eV_of_zero_in_one_or_more": 1, "their_mean_span": "0.06 eV, or 3% of the shifts' mean size"}, "clean_face's_top_atoms'_binding_energies_in_r²SCAN_eV": ["N bonded to 2 H and Al, 0.0 Å deep: 401.86", "Al bonded to 4 N, 1.7 Å deep: 77.46", "N bonded to H and 3 Al, 1.8 Å deep: 401.85", "N bonded to 4 Al, 2.7 Å deep: 400.91", "Al bonded to 4 N, 2.7 Å deep: 77.59"], "structure": {"about": "In Å, with z along the outward normal. The atoms with lines are numbered, and the rest of the species and the slab's nearest atoms follow.", "cell_ang": [[10.556, 0.0, 0.0], [-4.685, 8.773, 0.0], [0.0, 0.0, 25.0]], "atoms": ["Al1 0.00 0.00 0.00", "Br2 1.71 0.83 1.46", "N3 -0.96 1.79 -0.14", "N4 0.08 -0.16 -1.93", "Br -1.64 -0.96 1.46", "H -1.85 1.71 0.35", "H -0.39 2.49 0.35", "Al -1.54 -0.35 -2.81", "Al 1.15 1.09 -2.81", "Al 0.97 -1.81 -1.97", "Al -1.32 2.47 -1.87", "N 1.00 -1.88 -0.10", "H -3.43 0.28 0.47", "H 1.68 3.01 0.47", "H 3.52 -0.72 0.56", "H -1.35 -3.33 0.56", "H 1.91 -1.85 0.36", "H 0.48 -2.62 0.36", "H -2.77 -1.40 -1.00", "H 2.70 1.52 -1.00", "N -2.45 1.29 -2.80", "N 0.29 2.76 -2.80", "N -3.91 0.98 -0.09", "N 1.36 3.79 -0.09", "N -0.10 -3.09 -2.81", "N 2.63 -1.63 -2.81", "N -1.28 -0.90 -4.60", "N 1.46 0.56 -4.60", "N -2.63 -1.66 -1.98"]}, "run_times": ["the ground state of a slab in VASP, in PBEsol and then r²SCAN and then HSE06, with its answer to a field (146 atoms): 1,091 s on 16 vCPUs (Intel Xeon).", "a core hole of a slab in VASP, in PBEsol and then r²SCAN and then HSE06, 4 runs (146 atoms): 416 to 517 s each on 16 vCPUs (AMD EPYC, Intel Xeon)."]}